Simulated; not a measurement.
{"formula": "Ba2VBr6", "space_group": "P2_1/c", "property": "band gap", "method": {"name": "HSE06, without phonons or spin–orbit coupling", "program": "dft", "known_error": "In our tests on 44 magnetic insulators of 3d metals, HSE06 missed the measured gap, mostly an edge of absorption, by 0.7 eV on average, and was usually too wide."}, "notes": ["Excitations within a partly filled d shell can absorb light far below this gap.", "Coordinates of k are in the reciprocal axes of the conventional cell.", "The remaining notes are on the crystal's structure and ground state.", "r²SCAN+U+rVV10 can choose the wrong magnetic order, or give one to a crystal that really has none."], "caution": "The crystal's structure or ground state is in some doubt; see the notes after the results.", "structure": {"cell": {"a": 6.893, "b": 8.158, "c": 12.112, "beta": 123.51}, "sites": [["Ba", "4e", 0.287, 0.1028, 0.7434], ["V", "2a", 0, 0, 0], ["Br", "4e", 0.1664, 0.0161, 0.2545], ["Br", "4e", 0.2095, 0.7078, 0.0458], ["Br", "4e", 0.3656, 0.1691, 0.0443]], "relaxed_in": "r²SCAN+U+rVV10 (U = 1 eV on V)", "starting_structure": "a calculated one from the Alexandria database"}, "values": {"band_gap_eV": 4.27, "gap_type": "direct", "valence_top_at": "zone-boundary point k = (0.5, 0.5, 0)", "conduction_bottom_at": "zone-boundary point k = (0.5, 0.5, 0)", "least_direct_gap_eV": 4.27, "sizes_of_the_largest_moments_within_atomic_spheres_μB": {"V": 2.57}}, "ground_state": {"method": "r²SCAN+U+rVV10", "program": "dft", "energy_above_hull_meV_per_atom": 6, "band_gap_eV": 3.26, "magnetic_order": "antiferromagnetic", "kind_of_order_is_decided_in_this_method": false}, "notes_on_the_results": {"notes": ["The remaining notes are on the crystal's structure and ground state.", "The magnetic order is undecided, since the lowest states are too close to rank with confidence.", "The gap depends on the order: in r²SCAN+U+rVV10 and on the same k-points, another state, with a net moment of 3.0 μB per formula unit, has a gap that is 0.13 eV narrower."]}, "run_times": {"this_property": ["HSE06 single point with band energies (18 atoms, 12 k-points, bands at 7 k-points, spin-polarised): 79 s on 16 vCPUs (Intel Xeon)."]}}